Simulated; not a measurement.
{"material": "amorphous SiO₂/largely crystalline HfO₂ with an oxide layer of 75% Gd and 25% Li", "family": "dipole layers between amorphous silica and largely crystalline hafnia", "design": {"dopant": "Gd", "codopant": "Li", "share": 25}, "added_cations_1e14_per_cm2": {"Gd": 5.44, "Li": 1.81}, "method": "Learned potentials made this structure. NEP89 quenched the two films, and PET-MAD relaxed them, and then, with every mass set to 25 u, melted the middle of the stack at 5000 K, held it at 3200 K for 4.5 ps, cooled it to 1400 K in 9 ps and then to 100 K, and relaxed it. r²SCAN in VASP at 420 eV (PAW, Γ point, dipole correction) then relaxed it for up to 12 steps, towards 0.12 eV/Å. Atoms tagged 0 stayed where the potentials put them, and those tagged 2 moved as one body. A threshold shift is the vacuum step of a blank, which is the same stack with a layer of HfO₂, less this stack's. The learned potential is poor for open 4f shells, so it melted Y in place of Gd, and only the DFT relaxation tells the two apart. There Gd is trivalent, with its 4f electrons held in the core, so their levels are left out of the gap. Our DFT code has no PAW file of Eu, Gd or Yb with 4f in the core, so VASP calculated these cells. The undoped ones are our DFT code's.", "check_against_measurements": "This method missed its check: for six elements, differences between mean shifts were 0.32 V off, where 0.25 was allowed and predicting no change gives 0.44. That supports a large change's direction, and not its size. The other quantities are unchecked. Measured with Gd alone, in other stacks: about −0.35 V from a cap of unknown dose, though +0.11 V without the gate's silicon overlayer (Caraveo-Frescas et al., Applied Physics Letters, 2012). No measured shift was compared for Li.", "limits": "There is no silicon channel, gate metal or fixed charge, and the layer was put at the interface by hand. The potentials have no explicit long-range electrostatics. PET-MAD's energies favour large dipoles more than r²SCAN's do, so it probably exaggerates differences between layers. The slab's free faces can set its gap. The melt's height is fixed by an assumed volume for each oxide, which the added thickness mostly repeats.", "note": "This is one small glass. Its step scatters from glass to glass by 0.6 to 1.2 V, depending on the layer, so only the mean of many is a prediction. A state's shares are of its weight inside VASP's PAW spheres, and another division would give other shares.", "zero_of_the_shifts": "The blank only adds HfO₂ to HfO₂, which should shift nothing, yet its vacuum step lies 0.26 ± 0.05 V from that of the stack with no layer, for an unknown cause. So the zero of these shifts is unsure by about that much, and those from the blank were mostly more negative than the measured ones.", "threshold_shift_of_all_cells_V": {"mean": -0.629, "standard_error": 0.085, "cells": 126, "mean_from_the_stack_with_no_layer": -0.366}, "r2SCAN": {"vacuum_step_hafnia_less_silica_eV": -0.906, "slab_gap_eV": 4.289, "highest_filled_state_shares": {"O": 0.92, "Si": 0.0, "Hf": 0.06, "Gd": 0.02, "Li": 0.0}, "lowest_empty_state_shares": {"O": 0.15, "Si": 0.0, "Hf": 0.85, "Gd": 0.0, "Li": 0.0}, "threshold_shift_V": -0.638, "largest_force_left_eV_per_angstrom": 0.248, "dopants": {"Gd": {"effective_coordination_number": 5.37, "oxygen_bond_angstrom": 2.301, "share_of_its_oxygens_on_Si": 0.46, "share_of_its_oxygens_on_Hf": 0.54}, "Li": {"effective_coordination_number": 2.64, "oxygen_bond_angstrom": 2.003, "share_of_its_oxygens_on_Si": 0.5, "share_of_its_oxygens_on_Hf": 0.5}}, "Si_O_Si_bridges": 42, "oxygens_on_one_Si": 12, "O_O_bonds": 0}, "structure_from_the_learned_potentials": {"cell_angstrom": [10.5, 10.5, 29.0], "elements": "O Si Si Si O O O Si O O O O O O O Si O O Si Si O O Si O O Si O O Si O Si O Si O Si O O O Si O O O O O Si Si O O O Si O O O O Si O O Si O O O O O Si O Si O Si Si Si O O O O O Hf O Hf O O Hf Hf Hf Hf Hf O O O Hf O O O O Hf O Hf O O O O O O O O O O O O O Hf O Hf Hf O Hf Hf O O O O Hf Hf O O O Hf O O Hf O Hf Hf Hf O O O Hf O O O O Hf O O Gd Li Li O O O Gd O Gd O O O Gd O O O Gd Gd", "tags": "111010100110101011000100100011101000011111101111011010101000010100111010111121111111212121222221221212221222122122211111211122211122221122122121111111111111111111", "positions_angstrom": [[8.352, 5.054, 19.557], [5.568, 9.226, 10.275], [8.052, 4.962, 15.333], [6.634, 8.382, 7.695], [4.668, 10.204, 13.704], [3.826, 2.789, 9.009], [6.134, 10.184, 11.466], [9.465, 2.589, 8.462], [0.504, 2.255, 7.998], [5.966, 7.557, 13.26], [5.187, 5.064, 18.968], [0.215, 10.23, 7.956], [5.132, 7.752, 10.809], [9.564, 5.928, 6.275], [4.159, 9.829, 9.734], [0.152, 10.073, 6.32], [1.326, 7.721, 13.426], [8.172, 4.231, 11.085], [8.408, 1.641, 6.026], [4.251, 2.934, 7.47], [5.741, 6.997, 7.696], [2.512, 9.365, 11.795], [5.97, 5.375, 7.617], [7.142, 5.053, 6.554], [6.114, 5.505, 11.598], [5.689, 0.572, 6.288], [8.088, 7.968, 7.151], [10.138, 7.206, 8.585], [1.065, 8.976, 12.441], [1.936, 5.016, 13.755], [6.657, 4.4, 10.588], [8.391, 1.663, 7.66], [4.198, 2.766, 10.642], [6.766, 9.087, 9.137], [2.854, 0.858, 6.333], [1.548, 0.157, 5.661], [4.211, 0.313, 5.618], [1.601, 0.51, 10.1], [9.307, 3.121, 11.472], [8.748, 2.219, 12.773], [5.798, 3.058, 10.766], [9.572, 4.82, 14.779], [3.289, 3.896, 11.408], [4.683, 4.481, 7.17], [7.449, 7.688, 13.972], [0.623, 7.544, 9.871], [3.893, 6.143, 12.71], [9.413, 2.264, 10.068], [3.076, 2.492, 6.408], [7.627, 2.247, 13.974], [0.078, 3.837, 12.039], [6.43, 4.784, 9.053], [7.326, 9.092, 14.781], [9.149, 4.119, 8.066], [5.273, 6.761, 12.064], [2.651, 0.53, 7.943], [7.785, 4.908, 16.921], [9.586, 7.378, 7.052], [9.504, 0.503, 5.627], [8.792, 3.213, 5.627], [6.974, 1.133, 5.437], [4.154, 1.413, 11.583], [6.045, 9.573, 6.782], [2.604, 9.672, 10.198], [5.433, 1.809, 7.324], [8.686, 4.574, 6.572], [0.059, 8.57, 11.129], [5.254, 0.618, 12.528], [3.281, 4.557, 12.912], [1.196, 0.878, 8.577], [0.254, 10.136, 13.198], [10.424, 8.464, 6.155], [8.385, 2.536, 19.863], [7.474, 6.414, 14.972], [1.507, 2.551, 19.702], [8.474, 6.458, 18.178], [10.13, 1.181, 21.748], [3.136, 3.937, 19.393], [4.876, 7.818, 19.822], [10.306, 5.236, 17.789], [5.588, 9.88, 15.507], [10.173, 3.831, 19.41], [10.082, 9.165, 19.492], [4.87, 1.216, 18.164], [6.63, 4.96, 23.136], [0.216, 0.068, 16.643], [4.882, 8.912, 23.501], [4.879, 2.599, 19.908], [4.882, 7.544, 22.03], [4.515, 8.349, 16.007], [3.126, 3.71, 21.551], [6.63, 6.428, 21.742], [10.134, 3.709, 21.554], [10.13, 4.959, 23.139], [3.128, 1.18, 21.745], [6.569, 9.016, 19.324], [4.877, 3.663, 23.501], [1.383, 8.909, 23.502], [2.907, 5.305, 17.921], [10.129, 6.428, 21.746], [4.927, 10.324, 19.675], [1.382, 3.662, 23.513], [1.379, 0.852, 23.563], [8.38, 0.855, 23.562], [1.385, 2.382, 15.825], [8.377, 6.107, 23.56], [6.637, 3.708, 21.553], [4.881, 0.853, 23.555], [3.016, 7.85, 18.055], [4.881, 2.294, 22.03], [6.638, 8.957, 21.547], [1.478, 1.381, 17.744], [1.38, 7.544, 22.028], [1.379, 6.105, 23.56], [8.381, 7.546, 22.028], [1.378, 6.557, 18.338], [6.488, 2.591, 17.835], [6.372, 10.234, 17.566], [10.163, 2.491, 17.887], [1.332, 7.866, 19.947], [10.13, 10.206, 23.134], [3.098, 9.283, 19.431], [5.022, 1.277, 16.051], [8.348, 7.755, 19.897], [3.132, 6.429, 21.746], [6.633, 10.209, 23.132], [10.132, 8.958, 21.547], [8.429, 10.223, 19.177], [6.675, 3.785, 19.463], [10.067, 7.832, 17.922], [1.38, 2.296, 22.037], [8.382, 2.298, 22.035], [3.129, 10.205, 23.132], [8.385, 3.663, 23.512], [3.363, 2.704, 17.756], [6.672, 7.43, 17.911], [3.129, 4.958, 23.137], [6.634, 1.18, 21.743], [4.544, 5.678, 15.983], [4.882, 6.106, 23.563], [8.384, 8.912, 23.504], [4.679, 6.661, 17.725], [3.13, 8.957, 21.546], [1.158, 10.362, 19.29], [4.957, 3.487, 15.805], [0.396, 8.601, 16.357], [9.022, 9.208, 12.125], [8.694, 7.551, 12.969], [1.938, 8.411, 9.389], [1.465, 6.717, 16.154], [0.94, 4.544, 15.845], [7.151, 3.725, 14.611], [8.308, 1.306, 17.689], [4.16, 3.665, 13.889], [1.333, 5.073, 19.809], [3.151, 0.133, 17.853], [0.03, 5.947, 12.635], [6.309, 1.6, 13.327], [0.861, 6.209, 10.683], [8.345, 1.505, 15.236], [3.131, 7.101, 14.789], [0.004, 1.088, 14.759]]}, "structure_after_r2SCAN": {"cell_angstrom": [10.5, 10.5, 29.0], "elements": "O Si Si Si O O O Si O O O O O O O Si O O Si Si O O Si O O Si O O Si O Si O Si O Si O O O Si O O O O O Si Si O O O Si O O O O Si O O Si O O O O O Si O Si O Si Si Si O O O O O Hf O Hf O O Hf Hf Hf Hf Hf O O O Hf O O O O Hf O Hf O O O O O O O O O O O O O Hf O Hf Hf O Hf Hf O O O O Hf Hf O O O Hf O O Hf O Hf Hf Hf O O O Hf O O O O Hf O O Gd Li Li O O O Gd O Gd O O O Gd O O O Gd Gd", "tags": "111010100110101011000100100011101000011111101111011010101000010100111010111121111111212121222221221212221222122122211111211122211122221122122121111111111111111111", "positions_angstrom": [[8.148, 5.072, 19.189], [5.587, 9.245, 10.271], [7.979, 4.86, 15.202], [6.634, 8.382, 7.695], [4.613, 10.061, 13.464], [3.826, 2.789, 9.009], [6.155, 10.308, 11.351], [9.465, 2.589, 8.462], [0.504, 2.255, 7.998], [5.979, 7.326, 13.439], [4.895, 4.965, 18.435], [0.215, 10.23, 7.956], [5.253, 7.816, 10.946], [9.564, 5.928, 6.275], [4.144, 9.762, 9.742], [0.152, 10.073, 6.32], [1.073, 7.767, 13.326], [8.184, 4.247, 11.031], [8.408, 1.641, 6.026], [4.251, 2.934, 7.47], [5.741, 6.997, 7.696], [2.397, 9.325, 11.767], [5.97, 5.375, 7.617], [7.142, 5.053, 6.554], [6.104, 5.485, 11.592], [5.689, 0.572, 6.288], [8.088, 7.968, 7.151], [10.138, 7.206, 8.585], [0.886, 8.995, 12.311], [1.836, 5.074, 13.578], [6.644, 4.389, 10.583], [8.391, 1.663, 7.66], [4.168, 2.788, 10.613], [6.766, 9.087, 9.137], [2.854, 0.858, 6.333], [1.548, 0.157, 5.661], [4.211, 0.313, 5.618], [1.593, 0.496, 10.09], [9.252, 3.068, 11.423], [8.561, 2.18, 12.644], [5.779, 3.048, 10.769], [9.451, 4.49, 14.651], [3.253, 3.95, 11.292], [4.683, 4.481, 7.17], [7.503, 7.66, 13.961], [0.637, 7.52, 9.824], [3.837, 6.173, 12.613], [9.367, 2.211, 10.037], [3.076, 2.492, 6.408], [7.404, 2.332, 13.803], [0.058, 3.69, 12.018], [6.43, 4.784, 9.053], [7.365, 9.112, 14.652], [9.149, 4.119, 8.066], [5.295, 6.731, 12.124], [2.651, 0.53, 7.943], [7.443, 4.748, 16.727], [9.586, 7.378, 7.052], [9.504, 0.503, 5.627], [8.792, 3.213, 5.627], [6.974, 1.133, 5.437], [4.042, 1.407, 11.484], [6.045, 9.573, 6.782], [2.582, 9.645, 10.18], [5.433, 1.809, 7.324], [8.686, 4.574, 6.572], [-0.035, 8.564, 10.969], [5.152, 0.619, 12.398], [3.199, 4.597, 12.796], [1.196, 0.878, 8.577], [-0.002, 10.157, 12.967], [10.424, 8.464, 6.155], [8.218, 2.545, 19.394], [7.855, 6.506, 15.092], [1.331, 2.515, 19.292], [8.299, 6.47, 17.776], [9.953, 1.144, 21.29], [2.915, 3.889, 18.949], [4.73, 7.753, 19.396], [10.031, 5.278, 17.426], [5.544, 9.884, 15.275], [9.976, 3.885, 18.998], [9.92, 9.148, 19.057], [4.688, 1.15, 17.826], [6.453, 4.923, 22.678], [-0.16, 0.127, 16.406], [4.704, 8.875, 23.042], [4.707, 2.568, 19.495], [4.704, 7.507, 21.572], [4.463, 8.4, 15.83], [2.949, 3.673, 21.092], [6.453, 6.391, 21.284], [9.956, 3.672, 21.095], [9.952, 4.922, 22.681], [2.951, 1.144, 21.287], [6.431, 9.021, 18.957], [4.7, 3.626, 23.043], [1.206, 8.872, 23.044], [2.448, 5.03, 17.312], [9.952, 6.392, 21.288], [4.729, 10.237, 19.293], [1.205, 3.625, 23.055], [1.202, 0.814, 23.105], [8.203, 0.818, 23.104], [1.358, 2.187, 15.47], [8.199, 6.07, 23.102], [6.46, 3.67, 21.095], [4.704, 0.816, 23.097], [2.859, 7.694, 17.681], [4.703, 2.257, 21.571], [6.46, 8.92, 21.089], [1.309, 1.32, 17.391], [1.202, 7.506, 21.569], [1.202, 6.068, 23.102], [8.204, 7.509, 21.57], [1.158, 6.533, 17.892], [6.278, 2.514, 17.481], [6.268, 10.234, 17.262], [10.096, 2.627, 17.43], [1.145, 7.845, 19.502], [9.953, 10.169, 22.675], [2.901, 9.211, 19.002], [4.852, 1.21, 15.744], [8.192, 7.719, 19.462], [2.955, 6.392, 21.288], [6.455, 10.172, 22.674], [9.955, 8.921, 21.088], [8.252, 10.198, 18.905], [6.508, 3.795, 19.004], [9.866, 7.837, 17.506], [1.202, 2.259, 21.578], [8.205, 2.261, 21.576], [2.952, 10.168, 22.674], [8.208, 3.626, 23.053], [3.21, 2.606, 17.39], [6.521, 7.458, 17.526], [2.952, 4.921, 22.679], [6.456, 1.143, 21.284], [4.383, 5.762, 15.679], [4.705, 6.069, 23.105], [8.206, 8.875, 23.045], [4.625, 6.733, 17.38], [2.952, 8.92, 21.087], [1.006, 10.326, 18.917], [4.789, 3.542, 15.731], [0.012, 8.467, 15.808], [8.861, 9.175, 11.897], [8.59, 7.491, 12.794], [1.951, 8.385, 9.344], [1.172, 6.75, 15.808], [0.958, 4.38, 15.647], [6.969, 3.858, 14.311], [8.216, 1.296, 17.375], [4.003, 3.638, 13.765], [1.158, 5.073, 19.402], [2.969, 0.052, 17.462], [-0.101, 5.884, 12.537], [6.089, 1.652, 13.23], [0.9, 6.198, 10.655], [8.057, 1.568, 15.062], [2.946, 7.223, 14.609], [-0.259, 1.202, 14.446]]}, "run_times": ["melt and quench of 2 cells with the learned potential PET-MAD, 64 runs (162 atoms): 2,185 to 7,418 s each on 4 vCPUs (AMD EPYC, Intel Xeon).", "r²SCAN relaxation in VASP, 126 runs (162 atoms): 1,263 to 5,955 s each on 16 vCPUs (AMD EPYC, Intel Xeon).", "HSE06 single point in VASP, 4 runs (162 atoms): 1,555 to 2,656 s each on 16 vCPUs (AMD EPYC)."]}